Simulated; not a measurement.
{"formula": "Ba2Zn15Al2", "space_group": "R-3m", "property": "plasma frequency and Fermi velocity", "method": {"name": "r²SCAN", "program": "The DFT code and BoltzTraP2 26.3.1", "known_error": "In our tests on 28 metals, its plasma frequencies missed the measured ones by 13% in the median and were mostly too high, most of all in the magnets Fe and FeSn, at 1.7 and 2.6 times the measured."}, "notes": ["BoltzTraP2 interpolated the bands from 1353 irreducible k-points. The sums over the Fermi surface are at 300 K, without spin–orbit coupling. The plasma frequency is Drude's, unscreened. All electrons are taken to have one mean free path λ, which isn't calculated. Correlations that make electrons heavier are left out."], "structure": {"cell": {"a": 9.26, "c": 13.46}, "sites": [["Ba", "6c", 0, 0, 0.3409], ["Zn", "9d", 0.5, 0, 0.5], ["Zn", "18f", 0.2842, 0, 0], ["Zn", "18h", 0.167, 0.833, 0.4925], ["Al", "6c", 0, 0, 0.0979]], "relaxed_in": "r²SCAN", "starting_structure": "a calculated one from the Alexandria database"}, "values": {"plasma_frequency_eV": 3.45, "rms_fermi_velocity_1e5_m_per_s": 6.66, "resistivity_times_mean_free_path_1e-16_ohm_m2": 30.0, "lowest_plasma_frequency_eV": 3.23, "highest_plasma_frequency_eV": 3.84, "resistivity_times_mean_free_path_along_best_axis_1e-16_ohm_m2": 24.2, "resistivity_times_mean_free_path_along_worst_axis_1e-16_ohm_m2": 34.1}, "ground_state": {"method": "r²SCAN", "program": "dft", "energy_above_hull_meV_per_atom": 62, "magnetic_order": "none"}, "notes_on_the_results": {"notes": ["The plasma frequency is 3.23 eV in the ab plane and 3.84 along c, with a root mean square of 3.45. On their own k-mesh, these sums have 0.18 states per eV and atom at the Fermi level.", "The resistivity times λ is 34.1 × 10⁻¹⁶ Ω m² in the ab plane and 24.2 along c, with a harmonic mean of 30.0."]}, "run_times": {"this_property": ["r²SCAN single point with band energies, 9 runs (19 atoms, 175 k-points): from 14 s (bands at 35 k-points) to 1.8 min (bands at 320 k-points) on 16 vCPUs, summing to 9.2 min.", "BoltzTraP2, band interpolation and Boltzmann transport, 5 runs (19 atoms, 7 bands): from 4 s (35 irreducible k-points) to 14 s (1,353 irreducible k-points) on 4 vCPUs (AMD EPYC), summing to 34 s.", "Together these used 2.5 vCPU-hours."]}}